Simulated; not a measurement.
{"fragment": "MoOI3", "formula": "MoOI3", "covered_by": "Si*, 16 in the cell, or 14.3 a nm²", "face": "Mo(110)", "about": "Part of a network of reactions for the thermal atomic layer deposition of Mo on itself. The slab was cut from the crystal at rev-vdW-DF2's lattice (a = 3.149 Å), and is 6.7 Å thick, with its lowest 50% of atoms held. In rev-vdW-DF2's tests of this slab with Cl, CO and an adatom, a finer k-mesh than the energies' moved an energy of adsorption by up to 0.03 eV (1.5%), a wider cell (where the site was the same) by 0.02 eV (0.8%), and more held layers by 0.02 eV (0.9%), where the percentages are of those energies' mean size. ", "method": "Plane-wave PAW DFT in our DFT code. rev-vdW-DF2 made the structures and vibrations, from starts that learned potentials proposed, and r²SCAN+rVV10, optB88-vdW and RPBE are single points on those structures. optB88-vdW is close kin to rev-vdW-DF2, so their agreement shows little. RPBE has no dispersion, so it binds large fragments too weakly, to the slab and to each other. A star marks what is adsorbed. Energies are electronic, with no zero-point energy unless they say so. PET-MAD ran with D3 dispersion. The slab is Mo64, with its lowest 32 atoms held, in a cell of 1.12 nm² by 25 Å, with a dipole correction. Its k-mesh is 2×2 shifted for structures and 3×3 for energies, which are extrapolated from a Gaussian smearing of 0.2 eV. Each energy had a search for lower electronic states. rev-vdW-DF2's also tested for a magnet, and the other methods have spin only where it found one. In a bond or a structure the slab's atoms are marked (s) and the layer's (l), and z is from the slab's highest atom under the layer alone. Atoms count as bonded within 1.22 times the sum of their covalent radii plus 0.1 Å, and hollows of different stacking aren't told apart. Wavenumbers are with the slab held still, so by the reduced mass the stretch of a bond to one of its atoms is too low, by up to about half where that atom is much the lighter. The layer is held still too, so the stretch of a heavy atom's bond to one of its light atoms can be several times too low. The layer serves as the surface. Its atoms stay near their places in the lowest arrangement found in which all touch the slab, and none of the slab's moves by over about 1.8 Å. Each energy is taken against that layer alone. Whatever the equation names is added to the whole layer. Whether such a layer would form, or last at a process's temperature, isn't tested here.", "the_layer_alone_in_rev-vdW-DF2": {"copies_by_their_bonds": {"Si to 3 Mo": 9, "Si to 4 Mo": 5, "Si to 2 Mo": 2}, "contacts_of_bonding_length_between_copies": {"Si–Si": 26}}, "known_errors": ["Against 9 binding energies of H, O and small molecules on Ru, Rh and Ir, derived from measurements, the mean absolute error was 0.33 eV (29% of the mean size) in rev-vdW-DF2, 0.49 (43%) in r²SCAN+rVV10, 0.33 (29%) in optB88-vdW and 0.29 (25%) in RPBE. In rev-vdW-DF2, all of them were too strong. RPBE's error is mostly that of NH₃ and two alkanes, which it binds too weakly or not at all. In rev-vdW-DF2, 7 differences between them of over 0.2 eV (0.61 on average) were 25% off, and 100% had the right sign. So rev-vdW-DF2 missed our pass mark (0.2 eV and 25%, with differences under 50% off and 85% right in sign). Trends between faces are barely tested. No measured case had a halogen, a precursor or a large ligand, or was on Mo or a compound.", "In all 26 whole reactions that were checked against tabulated enthalpies (of metal halides, carbonyls and RuO₄), all four methods put the way from the gaseous precursor to the film too far uphill, by a mean 1.6 to 1.9 eV a molecule (47% to 57% of the mean size). Their spread doesn't show this error, and how it's shared among the steps is unknown.", "That check is of clean faces. Among spectators only two values were checked, water's binding among O on Ru and CO's barrier to burning among O on Rh (with 0.44 of a layer, against the measured 0.5), and the mean absolute error was 0.18 eV (20% of the mean size) in rev-vdW-DF2, 0.33 (37%) in r²SCAN+rVV10, 0.18 (21%) in optB88-vdW and 0.27 (30%) in RPBE. These are too few for a pass.", "A lower arrangement may exist. A fragment that is no step's reactant has seldom had such a start.", "Of 161 random states and tops on covered faces, a search twice as long from another seed found one lower by over 0.1 eV for 29 (18%), by 1.12 eV at most, and only a higher one for 25. It found one for 1 of the 2 that had none.", "In 14 random cases with no spin in the narrower cells, VASP's r²SCAN+rVV10 gave the saddles' heights over their two ends within 0.008 eV of this program's on average (1.0% of their mean size), and 0.04 eV at worst."], "search": "The learned potential PET-MAD relaxed 112 starts, and then 96 changes to the lowest. Another learned potential relaxed the lowest again, with more starts. DFT relaxed 5 of the proposed structures.", "reaction": "MoOI3(g) → MoOI3*", "its_energy_eV": {"covered": {"rev-vdW-DF2": -3.16, "r²SCAN+rVV10": -3.5, "optB88-vdW": -3.09, "RPBE": -1.31, "range": "2.19 eV, 79% of their mean size (0.41 eV without RPBE)", "signs": "agree"}, "clean": {"rev-vdW-DF2": -6.97, "r²SCAN+rVV10": -7.53, "optB88-vdW": -6.79, "RPBE": -4.58}}, "rise_from_the_clean_face_eV": {"rev-vdW-DF2": 3.81, "r²SCAN+rVV10": 4.02, "optB88-vdW": 3.7, "RPBE": 3.26, "range": "0.76 eV, 21% of their mean size (0.32 eV without RPBE)", "signs": "agree"}, "in_rev-vdW-DF2": {"bonded": "Mo to 4 Si; I to 1 Si (×2); O to 2 Si", "bonded_on_the_clean_face": "Mo to 4 Mo; I to 3 Mo (×3); O to 3 Mo", "bonds_to_the_slab_Å": {"Mo1–Si(l)": [2.42, 2.45, 2.51, 2.52], "I2–Si(l)": [2.97], "I4–Si(l)": [2.95], "O5–Si(l)": [1.69, 1.73]}, "own_bonds_Å": {"Mo1–I2": 2.89, "Mo1–I3": 2.73, "Mo1–I4": 2.83, "Mo1–O5": 2.48}, "bader_charge_e": -1.91, "bader_charges_e": {"Mo1": 0.62, "I2": -0.34, "I3": -0.34, "I4": -0.26, "O5": -1.6}, "work_function_eV": {"the_layer_alone": 4.97, "with_it": 5.62}, "wavenumbers_cm-1": "25 29 38 48 58 74 90 97 109 200 217 222 249 510 592", "structure_Å": "Mo1 0.00 0.00 3.46; I2 1.74 1.83 4.87; I3 -0.06 -1.61 5.66; I4 -2.27 1.20 4.66; O5 2.05 -1.35 3.08; Si(l) 0.71 -1.90 2.13; Si(l) 1.04 1.66 1.99; Si(l) -1.42 1.29 1.83; Si(l) -1.72 -1.28 2.13; Si(l) 3.32 -1.18 1.97"}, "doubts": ["Some of these results are doubtful; see the notes after them."], "notes_on_the_results": {"doubts": ["In rev-vdW-DF2 2 of 5 starts of MoOI3* on the clean face didn't stay as they were. The lowest of those became MoOI2* + I*, 0.15 eV above the given state, which may be short-lived."]}, "run_times": ["a search for a fragment's layers with the learned potential PET-MAD (89 atoms): 1,412 s on 16 vCPUs (AMD EPYC).", "anneals by molecular dynamics, and relaxations with a learned potential, and not DFT (80 atoms): 109 s on one shared H100.", "relaxations with a learned potential, and not DFT, 2 runs (80 to 85 atoms): 2 to 30 s each on one shared H100.", "rev-vdW-DF2 relaxation of a slab in our DFT code, 10 runs (80 to 85 atoms): 53 to 382 s each on 16 vCPUs (AMD EPYC, Intel Xeon).", "rev-vdW-DF2 single point on a slab in our DFT code, with a search for lower electronic states, 4 runs (80 to 85 atoms): 26 to 808 s each on 16 vCPUs (AMD EPYC, Intel Xeon).", "a search for a fragment's poses with the learned potential PET-MAD (85 atoms): 669 s on 16 vCPUs (AMD EPYC).", "r²SCAN+rVV10 single point on a slab in our DFT code, with a search for lower electronic states, 2 runs (80 to 85 atoms): 368 to 474 s each on 16 vCPUs (AMD EPYC, Intel Xeon).", "optB88-vdW single point on a slab in our DFT code, with a search for lower electronic states, 2 runs (80 to 85 atoms): 47 to 61 s each on 16 vCPUs (AMD EPYC).", "RPBE single point on a slab in our DFT code, with a search for lower electronic states, 2 runs (80 to 85 atoms): 78 to 105 s each on 16 vCPUs (AMD EPYC, Intel Xeon).", "rev-vdW-DF2 force constants of an adsorbate by finite differences in our DFT code (85 atoms): 559 s on 16 vCPUs (AMD EPYC)."]}